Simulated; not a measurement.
{"formula": "SrCaCo", "space_group": "C2/m", "property": "relaxed structure and formation energy", "method": {"name": "r²SCAN+rVV10", "program": "dft", "known_error": "On layered crystals in our tests, it missed measured formation enthalpies by 0.08 eV per atom and volumes by 1.9% on average. Its competing phases and elements may have used any of our builds. Put on one zero, their energies agreed within 0.13 meV per atom in nine of ten, but about one magnetic run in fifty ended in another state."}, "notes": ["A learned potential took the relaxation's first steps, and DFT finished it. No distortion of lower symmetry was looked for, except any that an order of spins or orbitals brings, so the crystal may be unstable against one.", "The hull is built from a list of measured and predicted phases of these elements, in the same method. Most of those were relaxed by a learned potential and then loosely by DFT, which in a few left the potential's cell as it was.", "In our tests the cohesive energies of 22 transition metals missed by 0.4 eV per atom on average, and a compound carries its elements' errors in proportion.", "The states at the Fermi level are averaged over about 0.1 eV.", "Our list of phases has no other structure of this formula, so none was compared.", "r²SCAN puts the magnetic metals Cr, Fe and Co too low in energy beside many of their compounds, so one that has been made can seem unstable, most of all where that element is among its competing phases. In our tests, the formation energies of CoSb, Co₂P, Zr₂Co, HfCo₂, FeGe, FeSi and Cr₃Si lay about 0.1 to 0.2 eV per atom above measured ones, but those of Pt's alloys with Cr or Fe (CrPt₃, FePt, FePt₃ and Fe₃Pt) lay about as far below.", "r²SCAN+rVV10 can give a metal moments that are too large, or that the real one lacks, and can choose the wrong order."], "caution": "Some of these results are doubtful; see the notes after them.", "values": {"formation_energy_eV_per_atom": 0.164, "energy_above_hull_meV_per_atom": 164, "cohesive_energy_eV_per_atom": 2.89, "band_gap_eV": 0.0, "states_at_fermi_level_per_eV_per_atom": 0.55, "unenhanced_sommerfeld_coefficient_mJ_per_K2_per_mol_of_atoms": 1.31, "density_g_per_cm3": 3.04, "volume_Å3_per_atom": 33.95, "magnetic_order": "antiferromagnetic", "kind_of_order_is_decided_in_this_method": true, "net_moment_μB_per_formula_unit": 0.0, "dimensions_of_bonding": 2, "is_polar": false, "nearest_neighbours_Å": {"Co–Co": 2.25, "Ca–Co": 2.94, "Sr–Co": 3.02}, "neighbours": {"Sr": "3 Co (1 at 3.02 and 2 at 3.20 Å)", "Ca": "3 Co (1 at 2.94 and 2 at 3.01 Å) and 2 Ca at 3.78 Å", "Co": "2 Co at 2.25 Å (128° apart), 3 Ca (1 at 2.94 and 2 at 3.01 Å) and 3 Sr (1 at 3.02 and 2 at 3.20 Å)"}, "shortest_distances_of_other_pairs_Å": {"Sr–Ca": 3.99}, "lowest_mixture_of_other_formulas": [{"formula": "Ca", "share_of_atoms": 0.333}, {"formula": "Co", "share_of_atoms": 0.333}, {"formula": "Sr", "share_of_atoms": 0.333}], "energy_above_that_mixture_meV_per_atom": 164}, "structure": {"cell": {"a": 15.715, "b": 4.051, "c": 6.497, "beta": 100.02}, "sites": [["Sr", "4i", 0.0852, 0, 0.2863], ["Ca", "4i", 0.3302, 0, 0.1884], ["Co", "4i", 0.2578, 0, 0.5765]], "relaxed_in": "r²SCAN+rVV10", "before_relaxation": {"source": "a calculated one from the Alexandria database", "space_group": "C2/m", "cell": {"a": 15.931, "b": 4.04, "c": 6.221, "beta": 100.79}, "sites": [["Sr", "4i", 0.087, 0, 0.2918], ["Ca", "4i", 0.3303, 0, 0.1833], ["Co", "4i", 0.2587, 0, 0.5761]]}}, "notes_on_the_results": {"notes": ["The strongest bonds, judged by their lengths, form layers, and the shortest contact between those is Sr–Sr at 4.18 Å.", "The formation energy is relative to fcc Sr (ferromagnetic in r²SCAN+rVV10, unlike the real metal; the moments lower that metal by about 8 meV per Sr atom), fcc Ca and ferromagnetic fcc Co (lower in r²SCAN+rVV10 than its usual form).", "The Sr–Sr contact of 4.18 Å isn't counted as a bond, but is at most 5% longer than the bonds in Sr metal, so the crystal's bonding may well be three-dimensional after all."]}, "run_times": {"relaxation_and_ground_state": ["The learned potential PET-OMat, first guess at the structure, which DFT may not use (6 atoms): 9 s on 4 vCPUs (AMD EPYC).", "r²SCAN+rVV10 single point, 2 runs (6 atoms): 7 s (200 k-points, light settings) and 37 s (60 k-points, spin-polarised) on 4 vCPUs (Intel Xeon).", "r²SCAN+rVV10 single point, 16 runs (spin-polarised): from 12 s (6 atoms, 200 k-points, light settings) to 56 s (12 atoms, 96 k-points, light settings) on 16 vCPUs, summing to 8.8 min.", "r²SCAN+rVV10 relaxation, 2 runs (spin-polarised, 6 steps): 41 s (6 atoms, 200 k-points) and 63 s (12 atoms, 108 k-points) on 16 vCPUs (Intel Xeon).", "r²SCAN+rVV10 single point with band energies (12 atoms, 288 k-points, bands at 168 k-points, spin-polarised): 69 s on 16 vCPUs (Intel Xeon).", "Together these used 3.2 vCPU-hours."]}}